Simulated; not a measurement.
{"step": "SiH2F2* → SiH2F* + F*", "face": "Mo(110)", "about": "Part of a network of reactions for the thermal atomic layer deposition of Mo on itself. The slab was cut from the crystal at rev-vdW-DF2's lattice (a = 3.149 Å), and is 6.7 Å thick, with its lowest 50% of atoms held. In rev-vdW-DF2's tests of this slab with Cl, CO and an adatom, a finer k-mesh than the energies' moved an energy of adsorption by up to 0.03 eV (1.5%), a wider cell (where the site was the same) by 0.02 eV (0.8%), and more held layers by 0.02 eV (0.9%), where the percentages are of those energies' mean size. ", "method": "Plane-wave PAW DFT in our DFT code. rev-vdW-DF2 made the structures and vibrations, from starts that learned potentials proposed, and r²SCAN+rVV10, optB88-vdW and RPBE are single points on those structures. optB88-vdW is close kin to rev-vdW-DF2, so their agreement shows little, and RPBE has no dispersion, so it binds large fragments too weakly. A star marks what is adsorbed. Each fragment is alone in its cell on a clean face, where a film that grows is crowded and rough. Energies are electronic, with no zero-point energy unless they say so. The slab is Mo64, with its lowest 32 atoms held, in a cell of 1.12 nm² by 22.5 Å, with a dipole correction. Its k-mesh is 2×2 shifted for structures and 3×3 for energies, which are extrapolated from a Gaussian smearing of 0.2 eV. Each energy had a search for lower electronic states. rev-vdW-DF2's also tested for a magnet, and the other methods have spin only where it found one. Wavenumbers are with the slab held still, so by the reduced mass the stretch of a bond to one of its atoms is too low, by up to about half where that atom is much the lighter. Reactants and products are each at their lowest found, and apart, from runs that aren't among those timed here. For a metal complex that any cycle doses, a whole silane, H2, O2, O3 and N2O, that is only among the forms in which it lands from the gas. Free molecules and solids were relaxed in rev-vdW-DF2 too, in cells and meshes of their own, and each method has one cutoff for them and the slab. Atoms count as bonded within 1.22 times the sum of their covalent radii plus 0.1 Å, and hollows of different stacking aren't told apart.", "search": "The learned potential PET-MAD began 36 scans and 80 guesses with the bonds half made, and refined the lowest, which it also tried at 24 other places. DFT tried 1 of the lowest paths, and a lower one may exist. Moves between sites and conformers are taken to be faster than the step. One calculator jumped between all these structures, which is the likely cause of any warning on its trajectory's energy.", "known_errors": ["Against 15 barriers of small molecules on Ru, Rh, Ir and NiAl, derived from measurements (three are those of functionals that match molecular beams, one of them RPBE), the mean absolute error was 0.41 eV (46% of the mean size) in rev-vdW-DF2, 0.50 (55%) in r²SCAN+rVV10, 0.35 (39%) in optB88-vdW and 0.16 (18%) in RPBE. On average rev-vdW-DF2 put the 7 from the gas 0.56 eV (77%) too low, the 5 splittings on the surface 0.29 eV (31%) too low and the 3 recombinations 0.28 eV (22%) too high. In rev-vdW-DF2, 29 differences between them of over 0.2 eV (0.87 on average) were 58% off, and 86% had the right sign. So rev-vdW-DF2 missed our pass mark (0.2 eV and 25%, with differences under 50% off and 85% right in sign). RPBE met it. Trends between faces are barely tested. No measured case had a halogen, a precursor or a large ligand, or was on Mo or a silicide.", "A random 162 steps were searched again on PET-MAD alone, about three times as hard and from another seed. In rev-vdW-DF2 its top was over 0.1 eV lower (about 14% of a typical barrier) in 24, and that much higher in 11. Only 10 of the lower ones were converged saddles that lead to the products, and those were at most 0.5 eV lower.", "As a test of the program alone, VASP made r²SCAN+rVV10 single points on the same structures for 1099 steps of smaller fragments without spin. Its barriers differed from our DFT code's by a mean 0.004 eV (0.6% of their mean size), and by at most 0.03."], "outcome": "The top is a saddle that was converged on DFT's forces, with a negative curvature along its mode. DFT relaxations from its two sides gave the structures before and after it. Those could stop at 0.05 eV/Å, so either may be a shelf and no true minimum.", "top_above_the_reactants_eV": {"rev-vdW-DF2": 0.49, "r²SCAN+rVV10": 0.55, "optB88-vdW": 0.51, "RPBE": 0.5, "range": "0.06 eV, 12% of their mean size (0.06 eV without RPBE)"}, "top_above_the_free_molecule_eV": {"rev-vdW-DF2": -1.6, "r²SCAN+rVV10": -1.88, "optB88-vdW": -1.46, "RPBE": -0.93, "range": "0.95 eV, 65% of their mean size (0.42 eV without RPBE)", "signs": "agree"}, "reaction_energy_eV": {"rev-vdW-DF2": 0.02, "r²SCAN+rVV10": 0.0, "optB88-vdW": 0.03, "RPBE": 0.09, "range": "0.09 eV, of values near zero (0.03 eV without RPBE)", "signs": "too near zero to tell"}, "rates": {"about": "By transition-state theory, at kT/h over the highest in free energy of the top and the two sides, with no tunnelling, diffusion or count of equivalent paths. Where two fragments meet, a constant is per site, and is to be multiplied by both coverages. The adsorbate's atoms vibrate harmonically on a rigid slab, with imaginary modes and those under 50 cm⁻¹ raised to that, which understates the entropy of what is loosely bound.", "°C": [200, 300, 400], "forward": {"rev-vdW-DF2_zero_point_change_to_the_top_eV": -0.03, "rev-vdW-DF2_prefactor_over_the_top_at_300_°C_per_s": "4.3e+12", "log10_rate_constant_per_s": {"rev-vdW-DF2": [7.7, 8.6, 9.2], "r²SCAN+rVV10": [7.1, 8.1, 8.8], "optB88-vdW": [7.5, 8.4, 9.1], "RPBE": [7.6, 8.5, 9.1], "range": [0.6, 0.5, 0.4], "range_without_RPBE": [0.6, 0.5, 0.4]}}, "backward": {"rev-vdW-DF2_zero_point_change_to_the_top_eV": 0.04, "rev-vdW-DF2_prefactor_over_the_top_at_300_°C_per_s": "1.1e+12", "log10_rate_constant_per_s": {"rev-vdW-DF2": [6.6, 7.6, 8.2], "r²SCAN+rVV10": [5.8, 6.8, 7.6], "optB88-vdW": [6.5, 7.5, 8.1], "RPBE": [7.3, 8.1, 8.7], "range": [1.5, 1.3, 1.1], "range_without_RPBE": [0.8, 0.8, 0.6]}}, "from_the_gas": {"about": "Of an ideal gas that is trapped at every collision, and then either leaves or takes this step, on 15 sites a nm².", "collisions_per_site_and_s_at_10_Pa": [9800.0, 8900.0, 8200.0], "log10_chance_per_collision": {"rev-vdW-DF2": [0.0, 0.0, 0.0], "r²SCAN+rVV10": [0.0, 0.0, 0.0], "optB88-vdW": [0.0, 0.0, 0.0], "RPBE": [0.0, 0.0, 0.0], "range": [0.0, 0.0, 0.0], "range_without_RPBE": [0.0, 0.0, 0.0]}}}, "in_rev-vdW-DF2": {"apart": {"SiH2F2*": "F to 1 Mo; Si to 4 Mo; H to 1 Mo (×2)", "F*": "F to 3 Mo", "SiH2F*": "Si to 3 Mo; H to 1 Mo (×2)"}, "along_the_path": {"before": {"eV_against_the_top_on_the_structures_mesh": -0.48, "parting_F1–Si2_Å": 1.68, "bonded": "F to 1 Mo; Si to 4 Mo; H to 1 Mo (×2)"}, "top": {"eV_against_the_top_on_the_structures_mesh": 0.0, "parting_F1–Si2_Å": 2.37, "bonded": "F to 1 Mo; Si to 4 Mo; H to 1 Mo (×2)"}, "after": {"eV_against_the_top_on_the_structures_mesh": -0.44, "parting_F1–Si2_Å": 4.25, "bonded": "F to 3 Mo; Si to 3 Mo; H to 1 Mo (×2)"}}, "at_the_top": {"bonds_to_the_slab_Å": {"F1–Mo(s)": [2.0], "Si2–Mo(s)": [2.46, 2.46, 2.8, 3.0], "H3–Mo(s)": [1.82], "H4–Mo(s)": [1.82]}, "own_bonds_Å": {"Si2–H3": 1.74, "Si2–H4": 1.74, "Si2–F5": 1.6}, "bader_charge_e": -1.05, "bader_charges_e": {"F1": -0.7, "Si2": 1.45, "H3": -0.48, "H4": -0.48, "F5": -0.84}, "work_function_eV": {"clean": 4.84, "with_it": 5.23}, "d_band_centre_of_the_bonded_atoms_when_clean_eV": -0.21, "largest_move_of_a_slab_atom_Å": 0.2, "wavenumbers_cm-1": "192i 90 115 144 187 267 293 449 465 474 878 936 938 1569 1574", "structure_Å": "F1 0.00 0.00 2.17; Si2 1.92 -1.36 1.89; H3 0.52 -2.38 1.81; H4 2.42 0.31 1.81; F5 2.07 -1.46 3.48; Mo(s) -0.09 0.07 0.18; Mo(s) 3.65 -2.58 0.05; Mo(s) 2.74 0.03 0.03; Mo(s) 0.89 -2.59 0.03"}}, "doubts": ["Some of these results are doubtful; see the notes after them."], "notes_on_the_results": {"doubts": ["On PET-MAD the molecule broke as it landed in 32 of 48 tries, so it probably also has a faster way to split than this one."]}, "run_times": ["a search for a fragment's poses with the learned potential PET-MAD (69 atoms): 386 s on 16 vCPUs (AMD EPYC).", "a search for a step's saddles with the learned potential PET-MAD (69 atoms): 1,653 s on 16 vCPUs (AMD EPYC).", "rev-vdW-DF2 search for a saddle and its ends in our DFT code, with the learned potential PET-MAD choosing the steps (69 atoms): 292 s on 16 vCPUs (AMD EPYC).", "rev-vdW-DF2 relaxation of a slab in our DFT code (64 atoms): 29 s on 16 vCPUs (AMD EPYC).", "rev-vdW-DF2 single point on a slab in our DFT code, with a search for lower electronic states, 3 runs (64 to 69 atoms): 19 to 242 s each on 16 vCPUs (AMD EPYC).", "r²SCAN+rVV10 single point on a slab in our DFT code, with a search for lower electronic states, 2 runs (64 to 69 atoms): 110 to 123 s each on 16 vCPUs (AMD EPYC).", "optB88-vdW single point on a slab in our DFT code, with a search for lower electronic states, 2 runs (64 to 69 atoms): 37 to 48 s each on 16 vCPUs (AMD EPYC).", "RPBE single point on a slab in our DFT code, with a search for lower electronic states, 2 runs (64 to 69 atoms): 32 to 36 s each on 16 vCPUs (AMD EPYC).", "rev-vdW-DF2 force constants of an adsorbate by finite differences in our DFT code (69 atoms): 308 s on 16 vCPUs (AMD EPYC)."]}